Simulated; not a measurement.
{"formula": "Mg2Pt3O8", "space_group": "R-3m", "property": "dielectric response", "method": {"name": "r²SCAN perturbation theory, at 0 K", "program": "dft", "known_error": "In our tests against measurements, in r²SCAN, electronic permittivities over 5, in transition metals' compounds, were typically 16% too high (12 crystals), and static ones under 20 in those compounds were 13% off (10, mostly measured at room temperature)."}, "notes": ["The indices and the reflectance, at normal incidence, hold well below the gap and above the vibrations, and the polarisability is by Clausius and Mossotti's relation. A single permittivity is a mean over directions, and the single index and the reflectance follow from the mean electronic permittivity. The principal indices are listed lowest first, and the birefringence is their spread.", "Tensors have x along a and y in the plane of a and b, and a Born tensor is that of the atom at its site's listed position, with a row for each direction of the field. An element's sites are numbered in the structure's order.", "The listed frequencies are harmonic, at Γ and transverse, with each degenerate set given once. Stability away from Γ wasn't calculated.", "The values leave out spin–orbit coupling.", "The remaining notes are on the crystal's structure and ground state.", "In our tests on compounds of Rh, Ir, Pd, Pt or Au with oxygen or a halogen, the gap in r²SCAN was typically 30 to 50% narrower than HSE06's, which may itself be too wide."], "caution": "Some of these results are doubtful; see the notes after them.", "values": {"static_permittivity": 9.44, "electronic_permittivity": 5.38, "ionic_permittivity": 4.06, "refractive_index": 2.32, "principal_refractive_indices": [2.019, 2.455, 2.455], "birefringence": 0.436, "reflectance_below_the_gap": 0.158, "electronic_polarisability_Å3_per_formula_unit": 21.6, "static_permittivity_tensor": [[9.65, 0, 0], [0, 9.65, 0], [0, 0, 9.01]], "electronic_permittivity_tensor": [[6.03, 0, 0], [0, 6.03, 0], [0, 0, 4.08]], "born_charges_e": [{"site": "Mg", "mean": 2.31, "tensor": [[1.95, 0, 0], [0, 1.95, 0], [0, 0, 3.03]]}, {"site": "Pt", "mean": 3.01, "tensor": [[2.78, 0, 0], [0, 4.98, 0.86], [0, 0.44, 1.27]]}, {"site": "O1", "mean": -1.7, "tensor": [[-2.26, 0, 0], [0, -2.26, 0], [0, 0, -0.56]]}, {"site": "O2", "mean": -1.71, "tensor": [[-1.52, -0.55, -0.46], [-0.55, -2.15, 0.27], [-0.53, 0.31, -1.46]]}], "infrared_active_frequencies_cm-1": [155, 222, 256, 260, 314, 380, 456, 534, 556, 573, 579, 600], "permittivity_that_each_adds": [0.18, 0.18, 1.07, 0.3, 0.27, 0.06, 0.06, 0.64, 0.19, 0.2, 0.87, 0.04], "other_optical_frequencies_cm-1": [137, 240, 244, 297, 412, 508, 514, 544, 546, 584, 609, 630], "highest_polar_longitudinal_frequency_cm-1": 675}, "structure": {"cell": {"a": 6.018, "c": 14.593}, "sites": [["Mg", "6c", 0, 0, 0.353], ["Pt", "9d", 0.5, 0, 0.5], ["O", "6c", 0, 0, 0.0983], ["O", "18h", 0.1521, 0.8479, 0.2457]], "relaxed_in": "r²SCAN", "starting_structure": "a calculated one, made by putting other elements into a structure from the Materials Project or the Crystallography Open Database and relaxing it with the learned potential PET-OMat"}, "ground_state": {"method": "r²SCAN", "program": "dft", "energy_above_hull_meV_per_atom": 27, "magnetic_order": "none"}, "notes_on_the_results": {"notes": ["The k-mesh may be coarse for the vibrations. It wasn't refined further, since a small error in their forces would change the static permittivity by under 4%.", "Of the 4.06 that the ions add to the mean permittivity, 1.07 comes from the vibration at 256 cm⁻¹ (kinetic energy 72% Mg and 26% Pt), 0.87 from that at 579 cm⁻¹ (90% O and 10% Pt) and 0.64 from that at 534 cm⁻¹ (92% O). The lowest vibration that adds 0.1 or more is at 155 cm⁻¹ (82% Pt and 12% O), and adds 0.18. The polar vibrations' mean frequency, weighted by what each adds and taken over inverse squares, is 313 cm⁻¹.", "The lowest optical vibration's kinetic energy is 90% Pt and 10% O, and the highest one's 100% O.", "The structure's symmetry forbids piezoelectricity."]}, "run_times": {"this_property": ["r²SCAN DFPT Γ-point phonons, permittivity and Born charges with their ground state (13 atoms, 98 k-points, further k-points of its own for the field's response): 28 s on 16 vCPUs (Intel Xeon)."]}}